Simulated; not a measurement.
{"formula": "Mg2GeO4", "space_group": "Pnma", "property": "core-level binding energy in X-ray photoemission", "of": {"line": "O 1s"}, "method": {"name": "HSE06 without the valence electrons' spin–orbit coupling, with a core electron taken out of one atom in a supercell of 112 atoms, and the valence electrons relaxed (ΔSCF)", "program": "dft", "known_error": "In our tests without moments, this calculation in HSE06 missed 25 measured lines of B to Ti by 0.45 eV on average, mostly on the low side."}, "notes": ["The hole leaves the supercell charged. The DFT code adds 0.65 eV for its periodic images, with the electrons' permittivity of 2.9 to 3.1 that it gives in r²SCAN.", "Counted from the valence band's top, an energy tells as much of that top as of the atom's charge, and a spectrum that is counted from the Fermi level would lie higher.", "The sites of O are numbered as the structure lists them, and a value without a site is the mean over its atoms.", "The energies are the calculation's own, with no measured line to set their scale. In the supercell, the DFT code's search for a lower state of the electrons was off. Satellites, vibrations and surfaces are left out.", "The remaining notes are on the crystal's structure and ground state.", "A real form can lie above another if it is made at high pressure or temperature. DFT can also misrank two forms, as r²SCAN puts rutile above anatase, and hcp Co above bcc.", "The gap in r²SCAN is typically 20 to 30% too narrow, by our tests."], "values": {"binding_energy_from_the_valence_band_top_eV": 526.96, "binding_energy_from_the_valence_band_top_by_site_eV": {"O1": 526.88, "O2": 527.36, "O3": 526.8}, "counted_from": "the valence band's top"}, "structure": {"cell": {"a": 10.292, "b": 6.023, "c": 4.913}, "sites": [["Mg", "4a", 0, 0, 0], ["Mg", "4c", 0.2243, 0.25, 0.4928], ["Ge", "4c", 0.4053, 0.25, 0.9356], ["O", "4c", 0.06, 0.25, 0.7292], ["O", "4c", 0.4082, 0.25, 0.2883], ["O", "8d", 0.1647, 0.521, 0.2661]], "relaxed_in": "r²SCAN", "starting_structure": "a calculated one from the Materials Project"}, "ground_state": {"method": "r²SCAN", "program": "dft", "energy_above_hull_meV_per_atom": 18, "magnetic_order": "none"}, "notes_on_the_results": {"notes": ["The same calculation in plain r²SCAN gives a mean of 528.49 eV. Part of that difference is the core's own, and alike in all of the element's crystals.", "The remaining notes are on the crystal's structure and ground state.", "The crystal lies 18 meV per atom above another structure of this formula, a measured one (COD 9010486) in space group Fd-3m."]}, "run_times": {"this_property": ["HSE06 single point (28 atoms, 16 k-points): 13 s on 16 vCPUs (AMD EPYC).", "r²SCAN DFPT permittivity and Born charges with their ground state (28 atoms, 36 k-points, further k-points of its own for the field's response): 15 s on 16 vCPUs (AMD EPYC).", "pydefect, image-charge correction: 2 s on 4 vCPUs (AMD EPYC).", "HSE06 ΔSCF core-level binding energy from a ground state and a spin-polarised core-hole run, 3 runs (112 atoms, 4 k-points): 37 to 67 min each on 32 vCPUs (AMD EPYC), summing to 2.4 h.", "r²SCAN single point (28 atoms, 16 k-points): 8 s on 4 vCPUs (AMD EPYC).", "r²SCAN ΔSCF core-level binding energy from a ground state and a spin-polarised core-hole run, 3 runs (112 atoms, 4 k-points): 2.0 to 2.3 min each on 16 vCPUs (AMD EPYC), summing to 6.4 min.", "Together these used 80 vCPU-hours."]}}